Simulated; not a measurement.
{"formula": "La3Ni4P4O2", "space_group": "I4/mmm", "property": "surface energy and work function", "of": {"face": "(0 0 1)", "terminations": ["La, with 2 O at 1.27 Å beneath it as cut", "P, with 2 Ni at 1.05 Å beneath it as cut"]}, "method": {"name": "r²SCAN on a slab", "program": "dft", "known_error": "In our r²SCAN tests, work functions were 0.2 eV too low on average and up to 0.7 (37 faces of 16 crystals), and five elements' mean surface energies within 21% of measurement; compounds' are untested."}, "notes": ["The surface stress is rough: in our test on one face of a metal, it went from 0.8 to 1.9 N/m with the mesh and the thickness.", "The cut breaks 25.5 La–P (3.37 Å) bonds per nm², for the two new faces together.", "The slab's two sides differ, so its energy and stress are their means, and any pair of numbers is in the order of the terminations.", "The slab is bare and stoichiometric. A learned potential (PET-OMat) chose its cut, and r²SCAN relaxed it from the crystal's own positions, with its middle held. A reconstruction may have been missed, and no other thickness was tried."], "caution": "Some of these results are doubtful; see the notes after them.", "structure": {"cell": {"a": 3.963, "c": 27.062}, "sites": [["La", "2a", 0, 0, 0], ["La", "4e", 0, 0, 0.297], ["Ni", "8g", 0, 0.5, 0.0951], ["P", "4e", 0, 0, 0.1338], ["P", "4e", 0, 0, 0.4451], ["O", "4d", 0, 0.5, 0.25]], "relaxed_in": "r²SCAN", "starting_structure": "a calculated one from the Open Quantum Materials Database", "slab": {"atoms": 13, "thickness_A": 13.5, "surface_cell": {"a": 3.96, "b": 3.96, "gamma": 90.0}}}, "values": {"mean_surface_energy_J_per_m2": null, "work_function_eV": [3.34, 5.21], "mean_tensile_surface_stress_averaged_over_directions_N_per_m": -0.2, "outer_atoms_move_out_from_slab_middle_A": [{"La": -0.24}, {"P": -0.02}]}, "ground_state": {"method": "r²SCAN", "program": "dft", "energy_above_hull_meV_per_atom": 11, "magnetic_order": "none"}, "notes_on_the_results": {"notes": ["Relaxed in a learned potential, the crystal would itself distort in this face's cell. That may have lowered the surface energy by up to 2.34 J/m², so it isn't given as a value. The slab's free planes may have distorted too, so its other values are less sure."]}, "run_times": {"this_property": ["The learned potential PET-OMat, first guess at the structure, which DFT may not use (13 atoms): 8 s on 4 vCPUs (Intel Xeon).", "The learned potential PET-OMat, screening and relaxations of candidate slabs, 3 runs (at most 112 atoms): from 34 s (1 face) to 2.6 min (14 faces) on 16 vCPUs (AMD EPYC), summing to 3.9 min.", "r²SCAN relaxation in a fixed cell, 2 runs (cell with vacuum, 6 steps): 67 s (13 atoms, 100 k-points) and 4.0 min (26 atoms, 49 k-points) on 4 vCPUs (Intel Xeon).", "r²SCAN relaxation in a fixed cell, 6 runs (cell with vacuum): from 27 s (13 atoms, 100 k-points, 6 steps) to 14 min (78 atoms, 20 k-points, 9 steps) on 16 vCPUs, summing to 39 min.", "r²SCAN single point, 5 runs: from 67 s (13 atoms, 196 k-points, cell with vacuum) to 3.8 min (13 atoms, 1,008 k-points) on 4 vCPUs, summing to 12 min.", "r²SCAN single point, 7 runs: from 14 s (13 atoms, 196 k-points, cell with vacuum) to 7.5 min (78 atoms, 28 k-points, cell with vacuum) on 16 vCPUs, summing to 25 min.", "Together these used 19 vCPU-hours.", "These runs were for 8 cuts of its faces together."]}}